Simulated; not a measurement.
{"formula": "InMoO4", "space_group": "P-3m1", "property": "effective masses", "method": {"name": "r²SCAN+U without spin–orbit coupling or phonons, as the bare bands' conductivity masses, averaged over each edge's carriers at 300 K", "program": "The DFT code and BoltzTraP2 26.3.1", "known_error": "We have no test on bands as narrow as its electrons' and holes', whose masses depend strongly on the functional and the U, and whose real carriers often hop as small polarons."}, "notes": ["A carrier's mass is the harmonic mean over directions.", "The distance to the next band is the least at one k-point, among the states within 0.1 eV of the edge.", "Coordinates of k are in the reciprocal axes of the conventional cell.", "The remaining notes are on the crystal's structure and ground state.", "In our tests on oxides, the gap in r²SCAN with a U missed measured ones by 0.5 eV on average, and was about as often too wide as too narrow."], "caution": "The crystal's structure or ground state is in some doubt; see the notes after the results.", "values": {"electron_mass_mₑ": 4.0, "electron_masses_by_direction_mₑ": {"in the ab plane": 3.0, "along c": 10}, "electron_density_of_states_mass_mₑ": 10, "effective_density_of_conduction_states_at_300_K_per_cm3": 7.9e+20, "conduction_bottom_at": "near k = (0.45, 0, 0.34)", "distance_to_the_next_conduction_band_eV": 0.12, "hole_mass_mₑ": 3.5, "hole_masses_by_direction_mₑ": {"in the ab plane": 10, "along c": 1.5}, "hole_density_of_states_mass_mₑ": 4.4, "effective_density_of_valence_states_at_300_K_per_cm3": 2.3e+20, "valence_top_at": "A", "distance_to_the_next_valence_band_eV": 1.18}, "structure": {"cell": {"a": 5.861, "c": 7.31}, "sites": [["In", "1a", 0, 0, 0], ["In", "1b", 0, 0, 0.5], ["Mo", "2d", "1/3", "2/3", 0.2462], ["O", "2d", "1/3", "2/3", 1.0111], ["O", "6i", 0.1665, 0.8335, 0.3221]], "relaxed_in": "r²SCAN+U (U = 2.7 eV on Mo)", "starting_structure": "a calculated one from the Open Quantum Materials Database"}, "ground_state": {"method": "r²SCAN+U", "program": "dft", "energy_above_hull_meV_per_atom": 157, "magnetic_order": "none"}, "notes_on_the_results": {"notes": ["The remaining notes are on the crystal's structure and ground state.", "Another structure of this formula, one from Alexandria in space group Cmmm, lies 149 meV per atom below the crystal."]}, "run_times": {"this_property": ["r²SCAN+U single point with band energies, 2 runs (12 atoms, 240 k-points): 11 s (bands at 38 k-points) and 13 s (bands at 1 k-point) on 4 vCPUs (AMD EPYC).", "r²SCAN+U single point with band energies, 4 runs (12 atoms, 240 k-points): from 7 s (bands at 55 k-points) to 18 s (bands at 320 k-points) on 16 vCPUs (AMD EPYC), summing to 54 s.", "BoltzTraP2, band interpolation and Boltzmann transport (12 atoms, 5 bands, 286 irreducible k-points): 5 s on 4 vCPUs (AMD EPYC).", "Together these used 16 vCPU-minutes."]}}